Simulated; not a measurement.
{"formula": "Sc4AgAl3", "space_group": "I4/mmm", "property": "optical response and colour of a metal", "method": {"name": "r²SCAN", "program": "dft", "known_error": "In our tests on 21 metals, its reflectance near 633 nm missed the measured one by 4 percentage points in the median, but by 19 to 28 in copper, TiN and AuAl₂, and in an earlier test by 38 in VN."}, "notes": ["The spectrum is that of independent particles, without local fields or spin–orbit coupling. The free electrons' damping isn't calculated, but taken as 0.1 eV. The transitions between bands are smeared by 0.1 eV, and their lifetimes, which would smooth peaks and dips, are left out.", "A reflectance is a flat surface's at normal incidence, and the colour is that of its mirror reflection in daylight. They and ε are means over polarisations. The film is free-standing and has that mean ε, and the sunlight is AM1.5G. The sphere is far smaller than the wavelength, and a value for a range is a mean over photon energy.", "The lowest plasmon is taken as the first energy at which ε₁ rises through zero with an ε₂ under 2, or under 5 if that zero is sharp. The strongest peak of energy loss can lie far higher. Over 8 eV ε₁ often grazes zero, so the plasmon can be many eV wide, and another zero could have counted. Its energy hasn't been tested against measurement."], "structure": {"cell": {"a": 4.788, "c": 13.689}, "sites": [["Sc", "8g", 0, 0.5, 0.125], ["Ag", "2a", 0, 0, 0], ["Al", "2b", 0, 0, 0.5], ["Al", "4e", 0, 0, 0.2493]], "relaxed_in": "r²SCAN", "starting_structure": "a guess, made by putting other elements into another crystal's structure, and relaxing or resizing it with learned potentials"}, "values": {"unscreened_plasma_energy_of_free_electrons_eV": 3.28, "polarisation_of_plasmon_and_onset": "none, as they are those of the mean ε", "lowest_plasmon_eV": 13.7, "interband_onset_eV": null, "reflectance_percent": {"450 nm": 51, "550 nm": 53, "633 nm": 57, "650 nm": 58}, "permittivity_at_633_nm": {"ε1": -2.7, "ε2": 22}, "interband_ε2": {"0.5 eV": 18, "0.75 eV": 12, "1 eV": 17, "1.25 eV": 26, "1.5 eV": 33, "2 eV": 21, "3 eV": 12, "5 eV": 7.2}, "plasmonic_quality_−ε1/ε2_at_633_nm": 0.12, "colour_CIELAB": {"L*": 78, "a*": 2, "b*": 3, "C*": 4}, "sunlight_absorbed_by_an_opaque_piece_percent": 46, "daylight_through_a_10_nm_film_percent": 25, "width_of_hyperbolic_range_eV": 0.0, "absorption_of_a_small_sphere_in_water_um2_per_um3": {"400 to 700 nm": 17, "700 to 1350 nm": 3.9}, "mean_interband_ε2_from_800_to_2500_nm": 20}, "ground_state": {"method": "r²SCAN", "program": "dft", "energy_above_hull_meV_per_atom": 9, "magnetic_order": "none"}, "notes_on_the_results": {"notes": ["The mean ε₁ first rises through zero at 0.71 eV, but with an ε₂ of 15 that is too damped to count as a plasmon. The lowest zero that is sharp, or has little loss, is the plasmon at 13.70 eV.", "Up to 8 eV, the mean ε₂ of the transitions between bands has local peaks of 34 at 1.6 eV and 10 at 5.9 eV. It is already over 1 at 0.3 eV, the lowest energy that is looked at, so no onset is given. A clear window, in which it stays under 1 just above the plasmon, is looked for only where the plasmon lies under 5 eV.", "The absorption of a small sphere of it in water has no strong, clear peak between 0.5 and 5 eV, but rises to 54 μm² per μm³ by 5 eV. The sphere's plasmon needs ε₁ near −3.5 and a small ε₂.", "From 3.67 eV to 4.27 eV, ε₁ is negative for one polarisation and positive for another, and that is the widest of several such stretches. But to count as hyperbolic it has to be larger in size than ε₂ in both, and no such range is 0.05 eV wide. Within that stretch it comes nearest at 4.16 eV, where ε is −0.99 + 7.7i across c and 0.82 + 9.1i along c."]}, "run_times": {"this_property": ["r²SCAN single point with independent-particle optics (8 atoms, 400 k-points, 200-point k-mesh for the optics, 103 bands, k·p interpolation between the k-points): 44 s on 4 vCPUs (AMD EPYC)."]}}